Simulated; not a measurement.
{"formula": "LiCl", "space_group": "Fm-3m", "property": "sound speeds, the Debye temperature, and rough estimates of the thermal conductivity", "method": {"name": "Christoffel's equation for sound, starting from the crystal as relaxed in SCAN", "program": "VASP 6.6.1", "run_in": "SCAN", "by_quantity": ["Debye temperature, longitudinal speed of sound, transverse speed of sound: SCAN, from the elastic constants"], "in_general": "The elastic constants, from strained cells in the ground state's own method, give the speeds and the Debye temperature. Cahill's model gives the conductivity of a glass, and Slack's formula a rough one for the crystal, with no scattering calculated and the anharmonicity guessed from Poisson's ratio. In our test on 51 measured crystals, with r²SCAN's elastic constants, Slack's was typically off by a factor of 2.6, either way. The ground state's own program gives the stresses. Our own scripts fit the elastic constants to them, and apply the published formulas.", "as_run": ["VASP left the PAW compensation charge out of the functional (LNOAUGXC), except in each run's rough start in PBEsol."]}, "values": {"longitudinal_sound_speed_of_a_polycrystal_in_km/s": 5.65, "shear_sound_speed_of_a_polycrystal_in_km/s": 3.38, "Debye_mean_of_the_sound_speeds_in_km/s": 3.73, "highest_sound_speed_in_any_direction_in_km/s": 5.84, "lowest_sound_speed_in_any_direction_in_km/s": 3.06, "acoustic_impedance_of_a_polycrystal_in_MRayl": 12.0, "Debye_temperature_from_the_elastic_constants_in_K": 436, "least_lattice_thermal_conductivity_at_300_K_by_Cahill's_model_in_W/(m_K)": 0.94, "lattice_thermal_conductivity_at_300_K_by_Slack's_formula_in_W/(m_K)": 16.1}, "structure": {"cell": {"a": 5.104}, "sites": [["Li", "4a", 0, 0, 0], ["Cl", "4b", 0.5, 0.5, 0.5]], "relaxed_in": "SCAN", "starting_structure": "a measured one from the Crystallography Open Database"}, "notes_on_the_results": {"notes": ["Sound, from the elastic constants by VASP's SCAN: in a polycrystal 5.65 km/s lengthwise and 3.38 in shear, from a bulk modulus of 35.6 GPa, a shear modulus of 24.3 GPa and a density of 2.13 g/cm³. Its acoustic impedance is 12.0 MRayl.", "The three waves' speeds in km/s are 5.40, 3.61 and 3.61 along a. Over all directions they range from 3.06 to 5.84.", "Debye temperature: 436 K, from a mean speed of 3.73 km/s, which is over the single crystal's directions and weights the slowest waves most.", "Cahill's model gives 0.94 W/(m K) at 300 K for the conductivity that its lattice would have as a glass, which is roughly the least that it could have.", "Slack's formula gives 16 W/(m K) at 300 K, for 2 atoms in the primitive cell and a Grüneisen parameter of 1.37, which is only guessed from Poisson's ratio, 0.22. No scattering of phonons was calculated.", "VASP left the PAW compensation charge out of the functional (LNOAUGXC), except in each run's rough start in PBEsol. The crystal was first relaxed again with that setting, which made its volume 0.4% smaller. This calculation doesn't test the error that LNOAUGXC itself brings.", "Each strained cell's stress is from a further run on its relaxed atoms, which was restarted until that stress changed by under 0.004 GPa."]}, "run_times": {"this_calculation": ["VASP, SCAN single point for the elastic constants, 4 runs (2 atoms): from 55 s (5×5×5 k-mesh, light settings) to 3.0 min (8×8×8 k-mesh, restarted until its stress was steady) on 4 vCPUs (AMD EPYC), summing to 7.6 min.", "The learned potential PET-OMat, finite-difference Hessian to precondition DFT's relaxation for the elastic constants, 3 runs (2 atoms): 3 to 14 s each on 4 vCPUs (AMD EPYC), summing to 21 s.", "VASP, SCAN relaxation for the elastic constants (2 atoms, 5×5×5 k-mesh, 3 steps): 2.7 min on 4 vCPUs (AMD EPYC).", "VASP, SCAN relaxation in a fixed cell for the elastic constants, 2 runs (2 atoms, 8×8×8 k-mesh, 1 step): 92 s to 1.7 min each on 4 vCPUs (AMD EPYC).", "Together these used 55 vCPU-minutes."]}}